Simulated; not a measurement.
{"formula": "Hg2ZnS3", "space_group": "Cmc2_1", "property": "large polarons", "method": {"name": "r²SCAN, by Fröhlich's model and Feynman's solution of it, from the band masses, the Born charges and the vibrations at Γ", "program": "dft", "known_error": "In our tests on six simple semiconductors and halides, the electrons' coupling lay within 20% of the value that follows from measurements in five (listed by Devreese, arXiv:cond-mat/0004497) and was half of it in CuCl (whose measured phonon we took from memory), and holes, edges of d or f bands and compounds of Pb, Bi or Po weren't tested."}, "notes": ["Spin–orbit coupling is left out. Where an edge is made of the levels of Hg, other than s levels, it can change that carrier's mass severalfold, and the other values change with the mass.", "Masses are in electron masses, at the polar phonons' energy from each band edge, and α is the Fröhlich coupling. The model leaves out short-range forces, which can trap a carrier whatever its α."], "caution": "Some of these results are doubtful; see the notes after them.", "structure": {"cell": {"a": 12.163, "b": 7.035, "c": 6.626}, "sites": [["Hg", "8b", 0.1621, 0.1712, 0], ["Zn", "4a", 0, 0.3397, 0.4985], ["S", "4a", 0, 0.3579, 0.8524], ["S", "8b", 0.1558, 0.1774, 0.3876]], "relaxed_in": "r²SCAN", "starting_structure": "a calculated one from the Alexandria database"}, "values": {"electron_frohlich_coupling": 0.443, "electron_polaron_binding_meV": 12, "electron_polaron_mass_m_e": 0.092, "hole_frohlich_coupling": 1.21, "hole_polaron_binding_meV": 33, "hole_polaron_mass_m_e": 0.96, "mean_longitudinal_polar_phonon_meV": 27}, "ground_state": {"method": "r²SCAN", "program": "dft", "energy_above_hull_meV_per_atom": 27, "magnetic_order": "none"}, "notes_on_the_results": {"notes": ["ε∞ is 7.67 and ε₀ is 15.6, and 1/ε∞ − 1/ε₀, as a mean over directions, is 0.0661. The longitudinal polar modes that screen most lie between 10 and 39 meV. One mean stands for them only roughly.", "Electrons, at Γ: the conductivity mass is 0.085, and α uses ⟨√m⟩² = 0.082. Summed over the polar modes, α is 0.44, and with a mean phonon of 27 meV the length √(ħ/2mω) is 41.8 Å. The polaron is bound by 11.8 meV, and its mass is 0.092.", "Holes, at Γ: the conductivity mass is 0.73, and α uses ⟨√m⟩² = 0.60, over 2 bands. Summed over the polar modes, α is 1.21, and with a mean phonon of 27 meV the length √(ħ/2mω) is 15.5 Å. The polaron is bound by 32.5 meV, and its mass is 0.96. With the band's anisotropy, the coupling adds to the polaron's mass, to first order, as α = 1.50 would in a round band. By direction and band, the masses run from about 0.076 to 1.6 or more, so one mass stands for them only roughly.", "Each band within 0.12 eV of an edge is calculated out to 0.4 Å⁻¹ from it, and interpolated smoothly between the calculated directions. The conductivity mass is from the carriers' mean squared speed in those bands, by Boltzmann's weights. Their kT is set to two fifths of the phonons' energy, so that a parabolic band's current would be carried at that energy.", "For the coupling and the range of masses, a band is taken as a parabola in each direction, which understates α and the polaron's mass where it flattens further out. Where it doesn't reach the phonons' energy, the parabola is fitted where it comes nearest to that, and is rough. In the coupling, a split-off band counts by its Boltzmann factor at 300 K, or is left out if it's over 0.04 eV away and flat in some direction. A polaron's mass is the conductivity mass times the factor that Feynman's whole solution gives for the ellipsoid that best fits its band.", "With so narrow a calculated gap, ε∞ and a light band's mass can be far off, and the polarons' values with them.", "The remaining notes are on the crystal's structure and ground state.", "Without spin–orbit coupling, a narrow gap in r²SCAN of a compound of Sb, Te, Hg or Tl can be too wide as well as too narrow."]}, "run_times": {"this_property": ["r²SCAN DFPT Γ-point phonons, permittivity and Born charges with their ground state (12 atoms, 126 k-points, further k-points of its own for the field's response): 1.8 min on 16 vCPUs (AMD EPYC).", "r²SCAN single point with band energies (12 atoms, 96 k-points, bands at 56 k-points): 10 s on 16 vCPUs (AMD EPYC).", "Together these used 31 vCPU-minutes."]}}